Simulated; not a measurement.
{"formula": "Y8GeSe4S3", "space_group": "R-3m", "property": "relaxed structure and formation energy", "method": {"name": "r²SCAN", "program": "dft", "known_error": "On compounds other than oxides and halides in our tests, it missed measured formation enthalpies by 0.06 eV per atom and volumes by 1.6% on average. Its competing phases and elements may have used any of our builds. Put on one zero, their energies agreed within 0.13 meV per atom in nine of ten, but about one magnetic run in fifty ended in another state."}, "notes": ["A learned potential took the relaxation's first steps, and DFT finished it. No distortion of lower symmetry was looked for, except any that an order of spins or orbitals brings, so the crystal may be unstable against one.", "The hull is built from a list of measured and predicted phases of these elements, in the same method. Most of those were relaxed by a learned potential and then loosely by DFT, which in a few left the potential's cell as it was.", "In our tests the cohesive energies of 22 transition metals missed by 0.4 eV per atom on average, and a compound carries its elements' errors in proportion.", "The states at the Fermi level are averaged over about 0.1 eV.", "A label such as Y1 counts that element's sites, in the structure's order.", "The formation energy is relative to hcp Y (ferromagnetic in r²SCAN, unlike the real metal; the moments lower that metal by about 40 meV per Y atom), diamond Ge, trigonal Se and orthorhombic S₈.", "Our list of phases has no other structure of this formula, so none was compared."], "structure": {"cell": {"a": 8.014, "c": 19.957}, "sites": [["Y", "6c", 0, 0, 0.2578], ["Y", "18h", 0.1662, 0.8338, 0.5897], ["Ge", "3a", 0, 0, 0], ["Se", "3b", 0, 0, 0.5], ["Se", "9d", 0.5, 0, 0.5], ["S", "9e", 0.5, 0, 0]], "relaxed_in": "r²SCAN", "before_relaxation": {"source": "a calculated one from the Alexandria database", "space_group": "R-3m", "cell": {"a": 8.03, "c": 20.081}, "sites": [["Y", "6c", 0, 0, 0.2587], ["Y", "18h", 0.1656, 0.8344, 0.5901], ["Ge", "3a", 0, 0, 0], ["Se", "3b", 0, 0, 0.5], ["Se", "9d", 0.5, 0, 0.5], ["S", "9e", 0.5, 0, 0]]}}, "values": {"formation_energy_eV_per_atom": -2.041, "energy_above_hull_meV_per_atom": 4, "cohesive_energy_eV_per_atom": 5.53, "band_gap_eV": 0.0, "states_at_fermi_level_per_eV_per_atom": 0.4, "unenhanced_sommerfeld_coefficient_mJ_per_K2_per_mol_of_atoms": 0.93, "density_g_per_cm3": 5.37, "volume_Å3_per_atom": 23.13, "magnetic_order": "none", "dimensions_of_bonding": 3, "is_polar": false, "nearest_neighbours_Å": {"Y–S": 2.76, "Y–Ge": 2.78, "Y–Se": 2.92}, "neighbours": {"Y1": "3 S at 2.76 Å and 3 Se at 2.94 Å [YS₃Se₃ octahedron, angles 86 to 93°]", "Y2": "2 S at 2.77 Å, 1 Ge at 2.78 Å and 3 Se (1 at 2.92 and 2 at 2.93 Å)", "Ge": "6 Y at 2.78 Å [octahedron]", "Se1": "6 Y at 2.92 Å", "Se2": "6 Y (4 at 2.93 and 2 at 2.94 Å)", "S": "6 Y (2 at 2.76 and 4 at 2.77 Å)"}, "shortest_distances_of_other_pairs_Å": {"Y–Y": 3.82}, "lowest_mixture_of_other_formulas": [{"formula": "Y4SeS3", "space_group": "P6_3/mmc", "share_of_atoms": 0.5, "formation_energy_eV_per_atom": -2.21, "structure_is_from": "Alexandria"}, {"formula": "Y4GeSe3", "space_group": "I4/mmm", "share_of_atoms": 0.5, "formation_energy_eV_per_atom": -1.881, "structure_is_from": "Alexandria"}], "energy_above_that_mixture_meV_per_atom": 4}, "notes_on_the_results": {"notes": ["Through its 3 Se and 3 S, Y1 shares edges with 12 Y, and corners with 6 Y (Y–S/Se–Y 180°). Through its 3 Se and 2 S, Y2 shares edges with 8 Y, and corners with 9 Y (Y–S/Se–Y 87 to 180°). That count leaves out Ge.", "No lower state came from starting with parallel spins."]}, "run_times": {"relaxation_and_ground_state": ["The learned potential PET-MAD, first guess at the structure, which DFT may not use (16 atoms): 9 s on 4 vCPUs (Intel Xeon).", "r²SCAN single point, 2 runs (16 atoms): 11 s (108 k-points, light settings) and 18 s (3×3×3 k-mesh, spin-polarised) on 4 vCPUs (AMD EPYC).", "r²SCAN single point, 3 runs (16 atoms): from 9 s (108 k-points, spin-polarised, light settings) to 29 s (700 k-points) on 16 vCPUs (AMD EPYC), summing to 49 s.", "r²SCAN relaxation (16 atoms, 5×5×5 k-mesh, 5 steps): 17 s on 16 vCPUs (AMD EPYC).", "r²SCAN single point with band energies (16 atoms, 5×5×5 k-mesh, bands at 65 k-points): 15 s on 16 vCPUs (AMD EPYC).", "Together these used 24 vCPU-minutes."]}}